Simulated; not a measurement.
{"formula": "CdBeS2", "space_group": "Pmc2_1", "property": "piezoelectric response", "method": {"name": "r²SCAN, from the Berry phases and stresses of strained cells, the Born charges and the vibrations at Γ, at 0 K", "program": "dft", "known_error": "In our tests of r²SCAN on three crystals like wurtzite, d₃₃ was 2 to 20% from the measured one, and a soft crystal's coefficients, or those whose electrons' and atoms' parts largely cancel, can be much further off."}, "notes": ["The coefficients are the independent ones of one domain, in Voigt's notation, with x along a and y in the plane of a and b. e is for a held strain, and d for a free crystal. Both change sign in the inverted crystal.", "The remaining notes are on the crystal's structure and ground state.", "The gap in r²SCAN is typically 20 to 30% too narrow, by our tests."], "caution": "Some of these results are doubtful; see the notes after them.", "values": {"largest_longitudinal_e_C_per_m2": 0.23, "largest_longitudinal_d_pC_per_N": 2.7, "largest_shear_d_pC_per_N": 5.4, "size_of_hydrostatic_d_pC_per_N": 0.6, "largest_longitudinal_g_mV_m_per_N": 34.0, "largest_thickness_coupling_k2_percent": 0.5, "largest_shear_thickness_coupling_k2_percent": 1.3, "largest_clamped_film_e31f_C_per_m2": 0.3, "largest_harvesting_figure_GPa": 1.2, "e_C_per_m2": {"e15": -0.15, "e24": -0.14, "e31": -0.12, "e32": -0.21, "e33": 0.23}, "d_pC_per_N": {"d15": -5.4, "d24": -4.6, "d31": -0.9, "d32": -2.4, "d33": 2.7}, "elastic_constants_GPa": {"C11": 111, "C12": 49.9, "C13": 38.8, "C22": 132, "C23": 56.0, "C33": 149, "C44": 31.3, "C55": 26.8, "C66": 24.4}}, "structure": {"cell": {"a": 3.695, "b": 6.698, "c": 6.224}, "sites": [["Cd", "2a", 0, 0.1755, 0], ["Be", "2b", 0.5, 0.3453, 0.4942], ["S", "2a", 0, 0.193, 0.4058], ["S", "2b", 0.5, 0.3787, 0.8335]], "relaxed_in": "r²SCAN", "starting_structure": "a calculated one from the Alexandria database"}, "ground_state": {"method": "r²SCAN", "program": "dft", "energy_above_hull_meV_per_atom": 63, "magnetic_order": "none"}, "notes_on_the_results": {"notes": ["The longitudinal e is largest in size along c, at +0.23 C/m². Of that, −0.68 comes from the electrons with the atoms held, and +0.91 from the atoms' shifts, to which the vibration at 159 cm⁻¹ (56% S, 30% Cd and 14% Be, by kinetic energy) gives +0.46.", "A plate's most nearly longitudinal thickness vibration has a coupling k² of up to 0.5%, with the plate's normal along c. Along it, the static permittivity with the cell held is 8.9, and the stiffness against stretching is 149 GPa. A shear thickness vibration's k² is up to 1.3%, with the normal along (x, y, z) = (0.00, 0.52, 0.85). Its motion is along (x, y, z) = (0.00, 0.89, −0.45), with an e of 0.20 C/m² in size and a stiffness at zero field of 39.3 GPa. The static permittivity along that normal is 8.8.", "In a film that its substrate holds in the plane, the transverse coefficient e₃₁,f, which is the charge on its faces for a stretch in the plane, is up to 0.30 C/m² in size, with the film's normal along c. With that normal, e₃₁,f is −0.30 C/m² for a stretch along (x, y, z) = (0.00, 1.00, 0.00), against −0.18 for one across that. Of the −0.30, +0.63 comes from the electrons with the atoms held, and −0.93 from the atoms' shifts, to which the vibration at 159 cm⁻¹ (56% S, 30% Cd and 14% Be, by kinetic energy) gives −0.57. The harvesting figure e₃₁,f²/ε is up to 1.2 GPa, with the normal along c, where the film's relative permittivity is 9.0.", "In size, the largest longitudinal d is 2.7 pC/N, along c. The largest voltage coefficient g of a plate with electrodes on its faces, which is d over the free crystal's permittivity, both along its normal, is 34.0 mV m/N, along c. The largest shear coefficient of any cut is 5.4 pC/N in size, with the field along a, and the shear in a plane that contains the field. The hydrostatic coefficient, which is the polarisation that an equal pressure on all sides gives, is 0.6 pC/N in size. For a field along the polar axis, in whichever sense gives the larger result, the least of the three principal strain coefficients is −2.4 pC/N.", "The electrons' and the atoms' parts largely cancel, so e and the figures that follow from it are rough."]}, "run_times": {"this_property": ["r²SCAN DFPT Γ-point phonons, permittivity and Born charges with their ground state (8 atoms, 90 k-points, further k-points of its own for the field's response): 23 s on 16 vCPUs (Intel Xeon).", "r²SCAN single point with Berry-phase polarisation, 7 runs (8 atoms, 112 k-points): 8 to 18 s each on 4 vCPUs, summing to 81 s.", "Together these used 12 vCPU-minutes."]}}